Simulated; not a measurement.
{"formula": "Pt2Te3", "space_group": "R-3m", "property": "band gap", "method": {"name": "HSE06, without phonons or spin–orbit coupling, but for the values that name the coupling", "program": "dft", "known_error": "In our tests HSE06 closed several narrow gaps, of up to 0.3 eV, and an optical one of 0.75 eV. A zero can also be false where the real crystal has a lower symmetry."}, "notes": ["The calculation keeps the crystal's symmetry, so it could miss a gap that needs orbitals or charges to order, or atoms to pair."], "structure": {"cell": {"a": 4.012, "c": 51.652}, "sites": [["Pt", "6c", 0, 0, 0.0513], ["Pt", "6c", 0, 0, 0.1526], ["Te", "6c", 0, 0, 0.2551], ["Te", "6c", 0, 0, 0.3584], ["Te", "6c", 0, 0, 0.4625]], "relaxed_in": "r²SCAN+rVV10", "starting_structure": "a measured one from the Crystallography Open Database"}, "values": {"band_gap_eV": 0.0, "band_gap_with_spin_orbit_eV": 0.0}, "ground_state": {"method": "r²SCAN+rVV10", "program": "dft", "energy_above_hull_meV_per_atom": 0, "band_gap_eV": 0.0, "band_gap_with_spin_orbit_eV": 0.0, "magnetic_order": "none"}, "notes_on_the_results": {"notes": ["When HSE06 is made self-consistent with spin–orbit coupling, there is still no gap."]}, "run_times": {"this_property": ["HSE06 single point with band energies (10 atoms, 100 k-points, bands at 7 k-points): 64 min on 16 vCPUs (AMD EPYC).", "HSE06 single point (10 atoms, 100 k-points): 47 min on 16 vCPUs (Intel Xeon).", "r²SCAN+SOC single point with band energies (10 atoms, 128 k-points, with a search for the band edges): 3.4 min on 16 vCPUs (AMD EPYC).", "HSE06+SOC single point with band energies (10 atoms, 100 k-points, bands at 4 k-points): 5.4 h on 32 vCPUs (AMD EPYC).", "r²SCAN single point, 2 runs (10 atoms): 3 s (49 k-points) and 20 s (400 k-points) on 4 vCPUs (AMD EPYC).", "r²SCAN single point with band energies (10 atoms, 200 k-points, bands at 111 k-points): 6 s on 16 vCPUs (AMD EPYC).", "Together these used 204 vCPU-hours."]}}